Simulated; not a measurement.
{"material": "Al0.75Sc0.25N with As on 8.33% of the anion sites, stress-free", "wanted": "its permittivity, stiffness and piezoelectric constants", "series": ["Wurtzites with 4 As on anion sites, in a cell of 48 formula units, stress-free: the host changes", "Al0.75Sc0.25N with n As on anion sites, in a cell of 48 formula units, stress-free: the number n changes"], "method": "Plane-wave PAW DFT in our DFT code, at 0 K, in a neutral periodic cell of 48 formula units, Al36Sc12N44As4, with a smooth cutoff centred at 570 eV (510 in HSE06). Structures were searched with the learned potential PET-MAD, and relaxed on the forces of r²SCAN+rVV10. The cations are in one fixed quasi-random arrangement. Vacancies and guest anions are on the lowest sites that a search of the stress-free phase found. The cell's a and c are relaxed, and it keeps its hexagonal shape. Values in r²SCAN, PBEsol, LDA and HSE06 are each relaxed again in that functional, on its own lattice. Gaps are between the last filled and the first empty level on four k-points that include Γ, after a search for lower electronic states. Optical permittivities and Born charges are by perturbation theory, on k-points that our DFT code refines. The ions' harmonic response, the stiffness and the Berry phases are by finite differences on the k-point (¼, ¼, ¼), and in HSE06 on those four points.", "definitions": "Permittivities are relative and at fixed strain, stiffnesses are at fixed field, and piezoelectric constants are the proper ones. All are those of one domain, with no part from moving walls, hopping defects or a change of phase. Axis 3 is c, from a cation to the anion that it bonds along c, and the tensors are averaged about it. d33f = e33/C33 and e31f = e31 − e33·C13/C33 are a clamped film's, kt² = e33²/(e33² + ε₀·ε33·C33), and the sound speed is the longitudinal one at open circuit. The effective polar frequency is that at which one vibration with all the Born charges' strength would give the ions' part of the permittivity. The shifts are means along axis 3, for a field or a strain along it, and linearity is tested only there. Coordinations are Hoppe's effective ones.", "known_errors": ["Mean errors of r²SCAN+rVV10 against measurements at room temperature, with marks that were set beforehand: undoped wurtzites' stiffness, 5% on 15 values (mark 10%); undoped wurtzites' piezoelectric constants, 17% on 6 values (mark 20%); undoped wurtzites' static permittivity, 8% on 5 values (mark 15%); AlScN's stiffness, 5% on 14 values (mark 10%) and 8% on 6 changes with doping (mark 50%); AlScN's piezoelectric constants e, 10% on 11 values (mark 20%) and 22% on 2 changes with doping (mark 50%); AlScN's piezoelectric constants d, 13% on 7 values (mark 30%); d33 in wurtzite alloys other than AlScN, 57% on 4 values (mark 30%), which misses; their gain in d33, 37% on 6 changes with doping (mark 50%); AlN alloys' coupling, 36% on 7 values (mark 30%) and 65% on 2 changes with doping (mark 50%), which misses; AlN alloys' sound speed, 6% on 5 values (mark 7%) and 20% on 3 changes with doping (mark 50%); AlN alloys' static permittivity, 19% on 8 values (mark 20%); wurtzites' optical permittivity, 12% on 11 values (mark 10%) and 37% on 5 changes with doping (mark 50%), which misses.", "For AlN and its alloys alone, the sizes were off by these amounts: static permittivity −35 to +15% (9 values); constants e −13 to +24% (14 values); constants d −22 to +28% (9 values); coupling −4 to +94% (7 values); stiffness −16 to +14% (19 values); optical permittivity −6 to −3% (3 values).", "Most alloys' measured values are films' or resonators', and laboratories differ by up to about half, so that error may not all be the method's. Strained films, GaN's piezoelectric constants and hosts other than AlN, GaN and ZnO weren't checked against measurements.", "Against denser k-meshes, in three alloys, the semilocal permittivities, stiffnesses and e33 moved by 0.2% at most, and the shears' e by under 2%.", "In 8 polar cells VASP, along our DFT code's patterns of shifts, differed on average by 12.6% in the ions' part of ε33, 1.2% in e33 and 0.3% in C33.", "In 12 nitride alloys, the standard deviation between two or three quasi-random arrangements was 0 to 8% in e33, 1 to 12% in d33f and 0 to 5% in ε33."], "phases": {"wurtzite": {"static_permittivity_33": {"r²SCAN+rVV10": 14.62, "r²SCAN": 14.66, "PBEsol": 16.35, "LDA": 16.13, "HSE06": 14.35}, "static_permittivity_11": {"r²SCAN+rVV10": 10.4, "r²SCAN": 10.43, "PBEsol": 11.25, "LDA": 11.06, "HSE06": 10.23}, "optical_permittivity_33": {"r²SCAN+rVV10": 5.9, "r²SCAN": 5.87, "PBEsol": 6.63, "LDA": 6.6, "HSE06": 5.59}, "optical_permittivity_11": {"r²SCAN+rVV10": 5.45, "r²SCAN": 5.42, "PBEsol": 6.03, "LDA": 5.99, "HSE06": 5.21}, "e33_C_per_m2": {"r²SCAN+rVV10": 2.21, "r²SCAN": 2.14, "PBEsol": 2.41, "LDA": 2.52, "HSE06": 2.22}, "e31_C_per_m2": {"r²SCAN+rVV10": -0.59, "r²SCAN": -0.56, "PBEsol": -0.63, "LDA": -0.67, "HSE06": -0.57}, "e15_C_per_m2": {"r²SCAN+rVV10": -0.21, "r²SCAN": -0.2, "PBEsol": -0.23, "LDA": -0.25, "HSE06": -0.21}, "d33_pm_per_V": {"r²SCAN+rVV10": 12.9, "r²SCAN": 12.3, "PBEsol": 16.4, "LDA": 16.8, "HSE06": 13.1}, "d31_pm_per_V": {"r²SCAN+rVV10": -4.4, "r²SCAN": -4.2, "PBEsol": -5.6, "LDA": -5.7, "HSE06": -4.4}, "d15_pm_per_V": {"r²SCAN+rVV10": -2.2, "r²SCAN": -2.1, "PBEsol": -2.6, "LDA": -2.7, "HSE06": -2.1}, "d33f_pm_per_V": {"r²SCAN+rVV10": 8.99, "r²SCAN": 8.69, "PBEsol": 10.92, "LDA": 11.04, "HSE06": 9.15}, "e31f_C_per_m2": {"r²SCAN+rVV10": -1.57, "r²SCAN": -1.49, "PBEsol": -1.81, "LDA": -1.93, "HSE06": -1.57}, "thickness_coupling_kt2_percent": {"r²SCAN+rVV10": 13.3, "r²SCAN": 12.5, "PBEsol": 15.4, "LDA": 16.3, "HSE06": 13.8}, "C33_GPa": {"r²SCAN+rVV10": 246, "r²SCAN": 246, "PBEsol": 221, "LDA": 229, "HSE06": 243}, "C11_GPa": {"r²SCAN+rVV10": 306, "r²SCAN": 305, "PBEsol": 287, "LDA": 301, "HSE06": 307}, "C12_GPa": {"r²SCAN+rVV10": 146, "r²SCAN": 142, "PBEsol": 142, "LDA": 151, "HSE06": 144}, "C13_GPa": {"r²SCAN+rVV10": 109, "r²SCAN": 107, "PBEsol": 108, "LDA": 115, "HSE06": 109}, "C44_GPa": {"r²SCAN+rVV10": 95, "r²SCAN": 95, "PBEsol": 88, "LDA": 91, "HSE06": 96}, "sound_speed_along_c_km_per_s": {"r²SCAN+rVV10": 8.97, "r²SCAN": 8.96, "PBEsol": 8.6, "LDA": 8.7, "HSE06": 8.95}, "gap_eV": {"r²SCAN+rVV10": 1.9, "r²SCAN": 1.92, "PBEsol": 1.49, "LDA": 1.44, "HSE06": 2.46}, "lattice_constants_A": {"r²SCAN+rVV10": [3.3, 5.051], "r²SCAN": [3.303, 5.064], "PBEsol": [3.305, 5.04], "LDA": [3.279, 4.993], "HSE06": [3.301, 5.051]}, "what_explains_them_in_r²SCAN+rVV10": {"c_over_a": 1.531, "mean_u": 0.396, "least_and_most_buckling_of_a_column_A": [0.11, 0.66], "volume_per_cation_site_A3": 23.81, "density_g_per_cm3": 3.525, "by_element": {"Al": {"coordination": 3.7, "bond_A": 1.909, "bader_charge_e": 2.48, "born_charge_11_33_e": [2.66, 2.7], "shift_against_N_pm_per_MV_per_cm": 0.29, "shift_against_N_pm_per_percent_of_strain": 1.12}, "Sc": {"coordination": 3.8, "bond_A": 2.119, "bader_charge_e": 1.87, "born_charge_11_33_e": [3.07, 3.68], "shift_against_N_pm_per_MV_per_cm": 0.58, "shift_against_N_pm_per_percent_of_strain": 2.0}, "N": {"coordination": 3.8, "bond_A": 1.936, "bader_charge_e": -2.35, "born_charge_11_33_e": [-2.82, -2.97]}, "As": {"coordination": 4.3, "bond_A": 2.426, "bader_charge_e": -2.07, "born_charge_11_33_e": [-2.11, -2.63], "shift_against_N_pm_per_MV_per_cm": 0.13, "shift_against_N_pm_per_percent_of_strain": 0.6}}, "largest_shear_stress_that_the_held_shape_leaves_GPa": 4.7, "vacancies'_and_guest_anions'_sites": [{"what": "As", "bonded_sites": ["Al", "Al", "Al", "Sc"]}, {"what": "As", "bonded_sites": ["Al", "Al", "Al", "Sc"]}, {"what": "As", "bonded_sites": ["Al", "Al", "Al", "Sc"]}, {"what": "As", "bonded_sites": ["Al", "Al", "Sc", "Sc"]}], "effective_polar_frequency_11_33_per_cm": [572, 457], "ions'_part_of_the_permittivity_33": {"linear": 8.72, "between fields of ±1 MV/cm": 8.64}, "with_the_ions_clamped": {"e33_C_per_m2": -0.45, "C33_GPa": 375}, "ions'_part_of_e33_C_per_m2": {"linear": 2.66, "between strains of ±0.5%": 2.68}}}}, "changes": {"from": "AlN with Sc on 25% of the cation sites, stress-free", "the wurtzite phase's static permittivity along c": {"r²SCAN+rVV10": 2.65, "r²SCAN": 2.68, "PBEsol": 3.55, "LDA": 3.55, "HSE06": 2.49, "methods_agree_on_the_sign": "yes"}, "the wurtzite phase's e33, in C/m²": {"r²SCAN+rVV10": -0.04, "r²SCAN": -0.03, "PBEsol": 0.05, "LDA": 0.03, "HSE06": -0.05, "methods_agree_on_the_sign": "no"}, "the wurtzite phase's d33 with its plane clamped, in pm/V": {"r²SCAN+rVV10": -0.07, "r²SCAN": 0.03, "PBEsol": 0.37, "LDA": 0.2, "HSE06": -0.05, "methods_agree_on_the_sign": "no"}, "the wurtzite phase's thickness coupling kt², in %": {"r²SCAN+rVV10": -2.8, "r²SCAN": -2.5, "PBEsol": -2.6, "LDA": -3.2, "HSE06": -2.8, "methods_agree_on_the_sign": "yes"}, "the wurtzite phase's C33, in GPa": {"r²SCAN+rVV10": -2, "r²SCAN": -5, "PBEsol": -3, "LDA": -1, "HSE06": -3, "methods_agree_on_the_sign": "too close to tell"}}, "r²SCAN+rVV10_structure_of_the_wurtzite_phase": {"cell_A": [[9.899, 0.0, 0.0], [0.0, 11.43, 0.0], [0.0, 0.0, 10.103]], "fractional_positions": {"Al": "0.9959 0.0043 0.0046; 0.1547 0.2572 0.9945; 0.9951 0.1602 0.2520; 0.1313 0.4055 0.2592; 0.9867 0.0053 0.5076; 0.1186 0.2602 0.5173; 0.9887 0.1688 0.7598; 0.1502 0.4198 0.7533; 0.9956 0.5000 0.0015; 0.9955 0.6663 0.2537; 0.1248 0.9052 0.2644; 0.9869 0.5029 0.5097; 0.1206 0.7584 0.5223; 0.9830 0.6632 0.7560; 0.1486 0.9220 0.7482; 0.3301 0.2009 0.2246; 0.5376 0.3953 0.2722; 0.5428 0.2523 0.5222; 0.3325 0.5026 0.9707; 0.5141 0.7516 0.9887; 0.5409 0.9075 0.2685; 0.5465 0.7557 0.5216; 0.5161 0.9133 0.7476; 0.8363 0.2477 0.0053; 0.6738 0.1582 0.2576; 0.6829 0.0014 0.5102; 0.8333 0.2509 0.5075; 0.6819 0.1636 0.7574; 0.8383 0.4161 0.7577; 0.6701 0.5005 0.9988; 0.8362 0.7493 0.0074; 0.8372 0.9160 0.2589; 0.6860 0.5043 0.5134; 0.8343 0.7523 0.5057; 0.6841 0.6694 0.7616; 0.8395 0.9153 0.7551", "Sc": "0.1471 0.7550 0.9773; 0.3317 0.0016 0.9539; 0.5068 0.2590 0.9866; 0.3331 0.9539 0.4920; 0.3261 0.1740 0.7249; 0.5109 0.4243 0.7353; 0.3321 0.7093 0.2044; 0.3258 0.4611 0.4854; 0.3324 0.6729 0.7285; 0.6751 0.9958 0.0009; 0.8370 0.4084 0.2487; 0.6714 0.6610 0.2454", "N": "0.9896 0.0015 0.1960; 0.1473 0.2521 0.1863; 0.9854 0.1641 0.4442; 0.1251 0.4089 0.4448; 0.9919 0.0088 0.6953; 0.1335 0.2608 0.7011; 0.9948 0.1677 0.9473; 0.1584 0.4226 0.9407; 0.0003 0.5081 0.1901; 0.1336 0.7586 0.1861; 0.9865 0.6632 0.4481; 0.1273 0.9089 0.4528; 0.9937 0.5040 0.6979; 0.1361 0.7573 0.7116; 0.9770 0.6545 0.9406; 0.1459 0.9304 0.9319; 0.5172 0.2445 0.1989; 0.5382 0.4085 0.4643; 0.3330 0.9803 0.7085; 0.5253 0.2439 0.7079; 0.3193 0.1851 0.9387; 0.5054 0.4359 0.9363; 0.5249 0.7673 0.1766; 0.5397 0.9074 0.4559; 0.3156 0.4894 0.6961; 0.5298 0.7519 0.7048; 0.3415 0.6715 0.9535; 0.5104 0.9070 0.9302; 0.6817 0.9992 0.2095; 0.8337 0.2333 0.1934; 0.6814 0.1622 0.4505; 0.8339 0.4139 0.4573; 0.6782 0.0012 0.7012; 0.8334 0.2527 0.6973; 0.6839 0.1687 0.9417; 0.8347 0.4121 0.9506; 0.6665 0.4868 0.1866; 0.8430 0.7569 0.1968; 0.6829 0.6628 0.4546; 0.8357 0.9150 0.4501; 0.6922 0.5125 0.7005; 0.8354 0.7553 0.6955; 0.6763 0.6654 0.9521; 0.8491 0.9072 0.9432", "As": "0.3329 0.9914 0.2094; 0.3298 0.1831 0.4591; 0.3390 0.4873 0.2103; 0.3329 0.6882 0.4578"}}, "run_times": ["one phase's search with PET-MAD, and its r²SCAN+rVV10 relaxations in our DFT code, 2 runs (96 atoms): 789 to 2,423 s each on 8 vCPUs (Intel Xeon).", "r²SCAN+rVV10 relaxations and responses to fields and strains, for 1 phase, in our DFT code (96 atoms): 1,577 s on 16 vCPUs (Intel Xeon Platinum 8488C).", "the phases relaxed again in r²SCAN, in our DFT code, with steps from PET-MAD (96 atoms): 34 s on 8 vCPUs (AMD EPYC).", "r²SCAN relaxations and responses to fields and strains, for 1 phase, in our DFT code (96 atoms): 1,028 s on 16 vCPUs (Intel Xeon).", "the phases relaxed again in PBEsol, in our DFT code, with steps from PET-MAD (96 atoms): 37 s on 8 vCPUs (AMD EPYC).", "PBEsol relaxations and responses to fields and strains, for 1 phase, in our DFT code (96 atoms): 606 s on 16 vCPUs (AMD EPYC).", "the phases relaxed again in LDA, in our DFT code, with steps from PET-MAD (96 atoms): 77 s on 8 vCPUs (Intel Xeon).", "LDA relaxations and responses to fields and strains, for 1 phase, in our DFT code (96 atoms): 687 s on 16 vCPUs (Intel Xeon).", "HSE06 relaxations and responses to fields and strains, for 1 phase, in our DFT code (96 atoms): 7,301 s on 16 vCPUs (Intel Xeon)."]}